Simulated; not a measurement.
{"material": "amorphous Ge₄₀Te₃₈Se₂₂", "family": "selector and phase-change alloys", "design": {"base": "Ge", "second": "Se", "second_percent": 22, "third": "Te", "third_percent": 38, "fourth": null, "fourth_percent": 0}, "nominal_atomic_percent": {"Ge": 40.0, "Se": 22.0, "Te": 38.0}, "method": "One cell of this glass, which learned potentials quenched from the melt and DFT then relaxed. One cell's values scatter about the glass's. The melts were cooled under a load, which was chosen to bring six trial glasses near their measured densities. So fast a quench leaves more disorder than a real glass has, and the composition may really crystallise or unmix. VASP then calculated the cells in r²SCAN+rVV10 at one k-point, without spin. A cell counts as relaxed if no force is over 0.15 eV/Å. A learned potential proposes how the ions follow a strain or a field, and directions in which it slides are pinned. That can leave one cell's modulus a fifth too high. The moduli are Voigt's averages, an upper bound. Neighbours are counted within 0.4 Å of the sum of their covalent radii but not across four-membered rings, and their means are over the atoms. The mean bond length averages each kind of bond's median. The formation energy is from the elements' crystals and molecules, whose runs had their own cutoff and k-meshes, with no correction. The electrons' responses are plain r²SCAN's. The spectrum is of independent electrons on a finer mesh, with the empty bands raised by HSE06's shift. Tauc's line is fitted where α is 100,000 to 400,000 per cm. The index is at 1550 nm, from that spectrum alone. The index leaves out the defects' absorption, below the Tauc gap or under 0.25 eV in r²SCAN. A nearly gapless cell's index can be a fifth from the others'.", "check_against_measurements": {"summary": "Against measurements on chalcogenide films and glasses, this method's mean error, and its root-mean-square error in a change, were: density 3% low and 4% (32 cases, and 1 with no value); Young's modulus 14% low and 20% (32 cases); index 7% high and 11% (18 cases); dielectric constant κ 4% high and 24% (8 cases, and 2 with no value); Tauc gap 22% low and 29% (27 cases). Over amorphous materials of all sorts, they were 1% high and 2% for 50 bond lengths, and 1% high and 13% for 53 coordination numbers. Between like materials the Tauc gap did no better than predicting no change. There were too few cases to judge dielectric constant κ. No formation energy or thermal conductivity was compared.", "properties": {"density": {"bar": "met", "least_change_taken_as_resolved": "10%"}, "Young's modulus": {"bar": "missed, with an error in a change of 20%, against a bar of 13% and 44% for predicting no change", "least_change_taken_as_resolved": "22%"}, "refractive index": {"bar": "missed, with an error in a change of 11%, against a bar of 3.5% and 22% for predicting no change", "least_change_taken_as_resolved": "13%"}, "mean bond length": {"bar": "missed, with an error in a change of 2.7% among films, against a bar of 2% and 22% for predicting no change", "least_change_taken_as_resolved": "4%"}, "mean coordination number": {"bar": "missed, with an error in a change of 13% (15% among films), against a bar of 10% and 69% for predicting no change", "least_change_taken_as_resolved": "17%"}}, "failed": {"Tauc gap, between like materials": "an error in a change of 29%, against a bar of 9% and 24% for predicting no change"}}, "atoms_in_the_cell": {"Ge": 40, "Se": 22, "Te": 38}, "density_g_per_cm3": 5.12, "youngs_modulus_gpa": 22.428, "mean_coordination": 2.82, "mean_bond_length_angstrom": 2.598, "formation_energy_ev_per_atom": -0.024, "static_dielectric_constant": 20.327, "refractive_index": 4.0, "tauc_gap_ev": 0.588, "bulk_modulus_gpa": 17.501, "shear_modulus_gpa": 8.718, "electronic_dielectric_constant": 12.748, "hse06_gap_between_levels_at_gamma_ev": 0.826, "failures": [], "structure_from_the_learned_potential": {"cubic_cell_side_angstrom": 14.393, "positions_angstrom": {"Ge": [[11.615, 1.704, 11.082], [10.415, 6.013, 8.725], [14.326, 8.605, 1.461], [14.306, 5.24, 2.031], [6.593, 3.21, 13.007], [6.829, 12.158, 8.184], [12.934, 2.049, 0.253], [4.548, 1.318, 2.814], [3.398, 1.493, 8.029], [4.015, 10.815, 1.767], [12.777, 7.624, 10.704], [8.824, 5.701, 6.728], [4.226, 6.548, 4.236], [0.702, 0.322, 10.846], [6.198, 6.894, 13.74], [4.888, 0.243, 0.409], [11.336, 12.905, 6.515], [12.538, 10.822, 3.246], [2.3, 7.518, 11.226], [12.186, 8.778, 6.792], [6.128, 3.907, 5.717], [1.508, 13.518, 3.6], [11.536, 9.812, 13.704], [7.344, 6.956, 10.686], [7.288, 3.489, 2.295], [10.093, 11.799, 2.362], [6.133, 10.355, 5.017], [9.145, 12.544, 12.919], [9.446, 0.329, 9.009], [0.354, 10.27, 4.567], [12.241, 1.094, 4.98], [3.752, 13.691, 9.268], [1.806, 3.795, 10.818], [11.682, 5.017, 4.826], [5.47, 10.703, 11.581], [4.772, 7.709, 8.302], [3.238, 13.556, 12.895], [4.302, 5.174, 8.65], [13.295, 13.917, 0.141], [7.463, 11.868, 2.554]], "Se": [[4.51, 11.927, 7.822], [1.803, 1.187, 12.743], [9.927, 3.676, 5.543], [1.897, 11.937, 5.308], [10.924, 7.236, 5.434], [11.201, 10.623, 5.522], [12.392, 8.318, 2.752], [0.232, 9.011, 10.756], [10.341, 12.526, 8.632], [12.865, 14.09, 11.327], [7.576, 11.27, 10.268], [3.76, 9.198, 9.95], [1.72, 8.936, 3.027], [9.641, 9.977, 0.757], [7.913, 10.791, 6.541], [13.396, 13.916, 6.647], [4.291, 3.34, 14.071], [4.688, 3.695, 1.995], [1.925, 5.845, 9.242], [7.252, 9.479, 3.133], [0.507, 6.663, 0.25], [10.083, 14.171, 5.013]], "Te": [[7.224, 3.905, 8.055], [10.9, 2.573, 1.895], [13.951, 4.013, 5.516], [5.167, 5.824, 11.58], [12.971, 5.509, 9.172], [13.859, 10.744, 0.106], [6.907, 5.958, 4.266], [3.586, 4.509, 6.066], [7.144, 0.347, 7.861], [7.985, 5.168, 0.056], [2.204, 12.749, 1.236], [0.813, 2.048, 8.863], [4.126, 8.779, 5.906], [12.59, 3.592, 12.518], [10.582, 13.791, 0.597], [5.53, 12.74, 4.205], [11.146, 11.292, 11.663], [0.718, 2.923, 1.392], [1.665, 12.401, 10.237], [11.072, 2.348, 8.604], [2.555, 1.283, 4.544], [4.31, 2.779, 10.22], [11.58, 5.294, 2.137], [7.363, 1.306, 0.467], [4.273, 7.28, 0.978], [5.395, 13.996, 11.324], [0.34, 8.935, 6.876], [6.013, 12.069, 0.307], [6.597, 1.613, 4.493], [7.481, 8.863, 12.562], [7.353, 8.117, 8.394], [11.414, 7.329, 12.942], [9.192, 0.693, 11.616], [10.871, 8.743, 9.122], [3.246, 9.365, 13.914], [13.376, 13.881, 2.992], [9.241, 5.225, 10.947], [0.744, 6.227, 4.311]]}}, "structure_relaxed_by_dft": {"cubic_cell_side_angstrom": 14.547, "positions_angstrom": {"Ge": [[11.682, 1.718, 11.164], [10.439, 6.108, 8.844], [14.461, 8.807, 1.523], [14.445, 5.393, 2.075], [6.812, 3.303, 13.219], [6.898, 12.229, 8.323], [13.136, 2.123, 0.194], [4.682, 1.203, 2.843], [3.538, 1.595, 8.132], [4.16, 11.035, 1.766], [12.831, 7.677, 10.875], [8.865, 5.71, 6.768], [4.222, 6.638, 4.265], [0.572, 0.371, 10.78], [6.22, 7.027, 13.977], [5.111, 0.323, 0.244], [11.425, 12.983, 6.59], [12.694, 10.966, 3.476], [2.341, 7.5, 11.385], [12.382, 8.796, 6.981], [6.126, 3.969, 5.749], [1.554, 13.68, 3.568], [11.837, 9.926, 13.827], [7.361, 7.038, 10.856], [7.376, 3.532, 2.36], [10.304, 12.051, 2.325], [6.349, 10.514, 5.053], [9.34, 12.418, 13.218], [9.486, 0.341, 9.113], [0.38, 10.392, 4.738], [12.4, 1.074, 5.081], [3.821, 13.855, 9.309], [1.868, 3.752, 10.96], [11.785, 5.022, 4.972], [5.366, 10.749, 11.675], [4.685, 7.737, 8.334], [2.684, 13.181, 12.683], [4.311, 5.122, 8.711], [13.509, 14.128, 0.175], [7.687, 12.053, 2.504]], "Se": [[4.567, 12.012, 7.903], [1.668, 0.944, 12.785], [9.997, 3.674, 5.628], [1.957, 12.108, 5.308], [11.098, 7.247, 5.569], [11.37, 10.653, 5.662], [12.429, 8.56, 2.661], [0.182, 8.986, 11.03], [10.393, 12.681, 8.705], [12.917, 14.228, 11.28], [7.529, 11.365, 10.449], [3.726, 9.227, 10.069], [1.691, 9.063, 3.118], [9.788, 10.349, 0.529], [8.053, 10.919, 6.669], [13.493, 14.005, 6.744], [4.464, 3.303, 14.193], [4.795, 3.647, 1.985], [1.975, 5.822, 9.419], [7.57, 9.699, 3.189], [0.452, 6.838, 0.288], [10.238, 14.264, 5.046]], "Te": [[7.251, 3.862, 8.086], [11.072, 2.648, 1.808], [14.088, 4.054, 5.592], [5.212, 5.915, 11.829], [13.008, 5.6, 9.278], [14.138, 10.937, 0.11], [6.901, 5.987, 4.199], [3.567, 4.564, 6.062], [7.149, 0.275, 7.968], [8.033, 5.35, 0.192], [2.362, 13.0, 1.18], [0.886, 2.157, 8.865], [4.334, 8.937, 5.868], [12.82, 3.585, 12.553], [10.776, 14.054, 0.509], [5.789, 12.911, 4.192], [11.313, 11.339, 11.751], [0.724, 3.071, 1.409], [1.562, 12.614, 10.044], [11.111, 2.375, 8.685], [2.625, 1.278, 4.523], [4.411, 2.767, 10.393], [11.712, 5.329, 2.288], [7.599, 1.355, 0.51], [4.312, 7.422, 1.113], [5.091, 13.939, 11.661], [0.401, 9.13, 7.096], [6.196, 12.222, 0.272], [6.72, 1.715, 4.55], [7.427, 9.008, 12.7], [7.307, 8.096, 8.51], [11.418, 7.441, 13.098], [9.318, 0.629, 11.729], [10.956, 8.85, 9.26], [3.293, 9.514, 14.174], [13.556, 14.059, 2.987], [9.356, 5.387, 11.15], [0.664, 6.338, 4.412]]}}, "run_times": ["melt and quench on a learned NEP in LAMMPS, and an anneal on PET-MAD-S 1.6, 6 runs (100 atoms): 749 to 1,441 s each on 4 vCPUs (AMD EPYC, Intel Xeon).", "r²SCAN+rVV10 relaxation in VASP, 6 runs (100 atoms): 537 to 2,071 s each on 16 vCPUs (AMD EPYC, Intel Xeon).", "r²SCAN response to a field in VASP, 4 runs (100 atoms): 2,436 to 3,221 s each on 16 vCPUs (AMD EPYC).", "r²SCAN+rVV10 force constants in VASP, 4 runs (100 atoms): 408 to 771 s each on 16 vCPUs (AMD EPYC, Intel Xeon).", "r²SCAN+rVV10 elastic constants in VASP, 6 runs (100 atoms): 865 to 1,245 s each on 16 vCPUs (AMD EPYC, Intel Xeon).", "HSE06 levels in VASP, 4 runs (100 atoms): 241 to 401 s each on 16 vCPUs (AMD EPYC).", "r²SCAN optical spectrum in VASP, 4 runs (100 atoms): 371 to 661 s each on 16 vCPUs (AMD EPYC, Intel Xeon)."]}